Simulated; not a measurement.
{"formula": "La4Ni2N", "space_group": "C2/m", "property": "orbital make-up of the electronic states", "method": {"name": "r²SCAN, with Löwdin's projections of the states", "program": "our DFT code", "known_error": "In our tests on 61 crystals, our DFT code and VASP agreed within 0.05 eV on a centre and 1 point on a share nine times in ten, but another choice of orbitals often changes a share by 10 to 60% of itself, and typically moves a centre by 0.1 eV, or by 0.3 for an early metal's d and 0.7 for a metal's p."}, "notes": ["Our DFT code projects the states on free atoms' orbitals, made orthogonal by Löwdin's method, and our own script averages over energy, so counts and shares are approximate.", "A shell's centre is the mean energy of the middle 80% of its filled states, over all its element's atoms, and its marks are the means around their 10% and 90% points. Its count includes its share of the bonds, so a formally empty shell has one too.", "What a shell has below the lowest energy that is counted, as in the 2s bands of N, O and F, is left out, so its count can be short.", "Energies are from the Fermi level, and states are counted down to −12 eV. A shell may have gaps between its marks, so its centre is a mean and needn't be a level. Weight in a distant band can pull a mark far out, and the centre too.", "Densities of states are of both spins, and are converged to about 5%, except beside narrow peaks and in dips. Those at the Fermi level are averaged over about 0.1 eV, so beside a steep edge they take in its tail.", "The rest of the states lies in shells that aren't named, such as most elements' outer s, or in no orbital, as between the atoms. Most metals' empty p shells aren't projected on, so their neighbours' counts and shares take in part of that weight.", "The d shell of La is wide enough to take in part of the neighbours' states, so its weight in the filled states and at the Fermi level can be too high.", "The f shell of La is empty in the free atom, so its count is mixed in from other states, and its weight in the filled states and at the Fermi level depends much on the projection."], "values": {"filled_shells": {"La 5d": {"electrons_per_atom": 2.1, "centre_eV": -1.85, "lower_mark_eV": -3.4, "upper_mark_eV": -0.3}, "La 4f": {"electrons_per_atom": 0.2, "centre_eV": -1.73, "lower_mark_eV": -3.2, "upper_mark_eV": -0.3}, "Ni 3d": {"electrons_per_atom": 8.8, "centre_eV": -1.86, "lower_mark_eV": -2.5, "upper_mark_eV": -1.2}, "N 2p": {"electrons_per_atom": 3.9, "centre_eV": -3.0, "lower_mark_eV": -3.5, "upper_mark_eV": -1.7}}, "states_at_the_fermi_level_per_eV_per_atom": 0.83, "mean_states_per_eV_per_atom_in_ranges_from_the_fermi_level": {"−1.5 to 0 eV": 0.93, "−0.3 to 0 eV": 0.74, "0 to 0.3 eV": 0.84, "0 to 1.5 eV": 0.91}, "shares_at_the_fermi_level_percent": {"La 5d": 63, "Ni 3d": 14, "La 4f": 6, "N 2p": 2, "the rest": 15}, "states_at_the_fermi_level_per_eV_per_atom_of_its_element": {"La 5d": 0.92, "La 4f": 0.086, "Ni 3d": 0.39, "N 2p": 0.14}}, "structure": {"cell": {"a": 13.272, "b": 3.78, "c": 7.948, "beta": 124.42}, "sites": [["La", "4i", 0.0931, 0, 0.3908], ["La", "4i", 0.3515, 0, 0.9523], ["Ni", "4i", 0.3927, 0, 0.3289], ["N", "2a", 0, 0, 0]], "relaxed_in": "r²SCAN", "starting_structure": "a calculated one from the Alexandria database"}, "ground_state": {"method": "r²SCAN", "program": "our DFT code", "energy_above_hull_meV_per_atom": 50, "magnetic_order": "none"}, "notes_on_the_results": {"notes": ["Within 1.5 eV of the Fermi level the density of states, per eV and atom and averaged over about 0.1 eV, is highest (2.27) at −1.35 eV. It stays above half of that from −2.63 to −1.18 eV, which reaches beyond those 1.5 eV. Within 1.5 eV of the Fermi level it is lowest (0.48) at −0.95 eV."]}, "run_times": {"this_property": ["Our DFT code, r²SCAN single point with density of states (7 atoms, 10×10×10 k-mesh, 19×19×19 k-mesh for the density of states): 3.0 min on 16 vCPUs (Intel Xeon)."]}}